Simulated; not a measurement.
{"formula": "Rb2Au2NpTe4", "space_group": "C2/m", "property": "electric field gradients and quadrupole couplings", "method": {"name": "r²SCAN+rVV10", "program": "dft", "known_error": "In our tests on 74 crystals, none a known magnet or with a U, 83 quadrupole couplings lay typically 10% from the measured ones, but small ones can be far off, and in four salts with nearly degenerate d orbitals Fe's Mössbauer splittings were mostly 1.6 to 3 times too large."}, "notes": ["The gradients are for atoms at rest. Vzz is the tensor's principal value of largest size. A coupling is the size of eQVzz/h, for the isotope's tabulated quadrupole moment Q (Stone, IAEA, INDC(NDS)-0833, 2021). A site's number counts its element's sites in the structure's order. The gradients are calculated with harder PAW data than usual, which can change the gradients at elements other than Au by about a tenth.", "Spin–orbit coupling is left out, which can move the gradients at and beside Au, Np and Te. In our tests it moved some heavy elements' by next to nothing, and Bi's in Bi₂Se₃ by over half.", "The gradients are those of the magnetic state, whose order, uneven filling of the orbitals or slight distortion can give a site a gradient or an asymmetry that the structure's symmetry forbids. Where it makes a site's atoms differ, the largest is given. An NQR line leaves out the hyperfine field of that order, which would split it.", "The remaining notes are on the crystal's structure and ground state.", "A partly filled 5f shell has several states in r²SCAN, and a calculation can end in one that is up to 0.1 eV per atom above the lowest, with another gap and another ranking of the magnetic orders. In our tests, r²SCAN's volumes for metals with moments on uranium, plutonium or americium ran from 6% too small to 15% too large.", "The ground state's moments on neptunium are the spins alone, without the orbital moments that spin–orbit coupling brings. The real moments on neptunium, and their order, may be quite different, and in many such metals they vanish.", "DFT can miss strong correlation in the 5f bands of neptunium, so the real states at the Fermi level may be quite different.", "r²SCAN+rVV10 can give a metal moments that are too large, or that the real one lacks, and can choose the wrong order."], "caution": "Some of these results are doubtful; see the notes after them.", "structure": {"cell": {"a": 17.853, "b": 4.566, "c": 7.998, "beta": 110.96}, "sites": [["Rb", "4i", 0.1444, 0, 0.5989], ["Au", "4i", 0.3693, 0, 0.787], ["Np", "2a", 0, 0, 0], ["Te", "4i", 0.1935, 0, 0.1441], ["Te", "4i", 0.4861, 0, 0.2526]], "relaxed_in": "r²SCAN+rVV10", "starting_structure": "a calculated one from the Alexandria database"}, "values": {"sites": {"Rb": {"Vzz_1e21_V_per_m2": 1.28, "asymmetry": 0.88, "isotope": "87Rb", "quadrupole_coupling_size_MHz": 4.12, "highest_NQR_line_MHz": 2.31}, "Np": {"Vzz_1e21_V_per_m2": null}, "Te1": {"Vzz_1e21_V_per_m2": -34.3, "asymmetry": 0.81}, "Te2": {"Vzz_1e21_V_per_m2": 27.6, "asymmetry": 0.26}}}, "ground_state": {"method": "r²SCAN+rVV10", "program": "dft", "energy_above_hull_meV_per_atom": 45, "magnetic_order": "antiferromagnetic", "kind_of_order_is_decided_in_this_method": false}, "notes_on_the_results": {"notes": ["In 10²¹ V/m², Vzz comes out as +20.0 (asymmetry 0.73) at Np. That isn't given as a value, since the f shell may be partly filled, and this calculation can't be relied on for which of its orbitals are filled.", "At Rb, Te1 and Te2, a coarser mesh of k-points may change the gradient by up to a quarter, or by 0.04 × 10²¹ V/m² where it is small.", "Where the asymmetry is near 1, Vzz's sign and axis say little.", "The remaining notes are on the crystal's structure and ground state.", "The magnetic order is undecided, since the lowest states are too close to rank with confidence.", "An earlier run with moments ended about 15 meV per atom below the ground state that is given, in a state of the electrons that the final runs didn't find again. So the crystal's energy is probably too high by about that, and the differences between its magnetic orders are in doubt."]}, "run_times": {"this_property": ["r²SCAN+rVV10 single point with electric field gradients (18 atoms, 400 k-points, spin-polarised, 800 eV cutoff): 26 min on 32 vCPUs (Intel Xeon).", "r²SCAN+rVV10 single point with electric field gradients (18 atoms, 180 k-points, spin-polarised, 800 eV cutoff): 46 min on 16 vCPUs (Intel Xeon).", "r²SCAN+rVV10 single point (18 atoms, 180 k-points, spin-polarised): 16 min on 16 vCPUs (Intel Xeon).", "Together these used 30 vCPU-hours."]}}